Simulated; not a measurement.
{"formula": "La6RuAu2", "space_group": "P2_1/c", "property": "Mössbauer parameters", "of": {"nucleus": "197Au"}, "method": {"name": "r²SCAN", "program": "dft", "known_error": "Those of linear gold(I) were 11 to 38% too small, and those of square-planar gold(III) up to 1.9 mm/s off, most of all where the measured one is near zero."}, "notes": ["Spin–orbit coupling is left out, which can move the gradients at and beside Au. In our tests it moved some heavy elements' by next to nothing, and Bi's in Bi₂Se₃ by over half.", "Where the asymmetry is near 1, the signs and Vzz's axis say little.", "The line was fitted to shifts from −1.47 to +2.45 mm/s, so one outside that range may be further off."], "values": {"sites": {"Au": {"isomer_shift_mm_per_s": null, "quadrupole_splitting_mm_per_s": 1.52, "Vzz_1e21_V_per_m2": 12.5, "asymmetry": 0.99}}}, "structure": {"cell": {"a": 7.154, "b": 7.592, "c": 12.45, "beta": 120.77}, "sites": [["La", "4e", 0.1103, 0.0356, 0.2501], ["La", "4e", 0.248, 0.6892, 0.0699], ["La", "4e", 0.3682, 0.1931, 0.0606], ["Ru", "2a", 0, 0, 0], ["Au", "4e", 0.3201, 0.099, 0.7707]], "relaxed_in": "r²SCAN", "starting_structure": "a calculated one from the Alexandria database"}, "ground_state": {"method": "r²SCAN", "program": "dft", "energy_above_hull_meV_per_atom": 41, "magnetic_order": "none"}, "notes_on_the_results": {"notes": ["The parameters are for atoms at rest. Velocities are for the γ ray of 77.3 keV. The splitting has the sign of eQVzz, for the ground level's tabulated quadrupole moment Q of +547 mb (Stone, IAEA, INDC(NDS)-0833, 2021).", "At Au the isomer shift comes out as +7.63 mm/s.", "At Au the asymmetry is so near 1 that the quadrupole splitting and Vzz have no sign.", "By Löwdin's projections in the DFT code, Au's d orbitals hold 9.55 electrons, and dxy + dx²−y² − (dxz + dyz)/2 − dz² is −0.01, with z along the axis of Vzz. These counts move charge from anions to cations, so they compare only between sites with like neighbours, and to about 0.03 electron. A positive imbalance makes Vzz more positive, but uneven p orbitals, which aren't counted, often outweigh it.", "The isomer shift is against a source in Pt, from the density at the nucleus by a straight line that is fitted to the measured shifts of 12 sites. It misses those by nearly a fifth of their range, so the shift isn't given as a value."]}, "run_times": {"this_property": ["r²SCAN single point with electric field gradients (18 atoms, 336 k-points): 36 s on 16 vCPUs (Intel Xeon).", "r²SCAN single point with electric field gradients on a coarser k-mesh as a check (18 atoms, 168 k-points): 6.2 min on 4 vCPUs (Intel Xeon).", "r²SCAN single point (18 atoms, 168 k-points): 36 s on 16 vCPUs (AMD EPYC).", "Together these used 44 vCPU-minutes."]}}